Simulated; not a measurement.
{"formula": "Pd2OF2", "space_group": "P1", "property": "orbital make-up of the electronic states", "method": {"name": "r²SCAN, with Löwdin's projections of the states", "program": "our DFT code", "known_error": "In our tests on 61 crystals, our DFT code and VASP agreed within 0.05 eV on a centre and 1 point on a share nine times in ten, but another choice of orbitals often changes a share by 10 to 60% of itself, and typically moves a centre by 0.1 eV, or by 0.3 for an early metal's d and 0.7 for a metal's p."}, "notes": ["Our DFT code projects the states on free atoms' orbitals, made orthogonal by Löwdin's method, and our own script averages over energy, so counts and shares are approximate.", "A shell's centre is the mean energy of the middle 80% of its filled states, over all its element's atoms, and its marks are the means around their 10% and 90% points. Its count includes its share of the bonds, so a formally empty shell has one too.", "What a shell has below the lowest energy that is counted, as in the 2s bands of N, O and F, is left out, so its count can be short.", "Energies are from the valence-band top, and states are counted down to −12 eV. A shell may have gaps between its marks, so its centre is a mean and needn't be a level. Weight in a distant band can pull a mark far out, and the centre too.", "The shares of the highest filled and the lowest empty state are means over any states that are degenerate with them. Those within 0.3 eV can differ, since a flatter band nearby can outweigh that state.", "The rest of the states lies in shells that aren't named, such as most elements' outer s, or in no orbital, as between the atoms. Most metals' empty p shells aren't projected on, so their neighbours' counts and shares take in part of that weight."], "caution": "The crystal's structure or ground state is in some doubt; see the notes after the results.", "values": {"filled_shells": {"Pd 4d": {"electrons_per_atom": 8.5, "centre_eV": -2.41, "lower_mark_eV": -6.2, "upper_mark_eV": -0.7}, "O 2p": {"electrons_per_atom": 4.8, "centre_eV": -5.2, "lower_mark_eV": -7.3, "upper_mark_eV": -1.2}, "F 2p": {"electrons_per_atom": 5.6, "centre_eV": -4.86, "lower_mark_eV": -6.8, "upper_mark_eV": -2.0}}, "shares_within_0.3_eV_of_the_valence_band_top_percent": {"Pd 4d": 73, "O 2p": 13, "F 2p": 8, "the rest": 6}, "shares_within_0.3_eV_of_the_conduction_band_bottom_percent": {"Pd 4d": 66, "O 2p": 14, "F 2p": 11, "the rest": 10}, "shares_of_the_highest_filled_state_percent": {"Pd 4d": 74, "O 2p": 10, "F 2p": 9, "the rest": 7}, "shares_of_the_lowest_empty_state_percent": {"Pd 4d": 67, "O 2p": 12, "F 2p": 9, "the rest": 12}}, "structure": {"cell": {"a": 4.698, "b": 5.317, "c": 5.832, "alpha": 77.74, "beta": 72.34, "gamma": 82.44}, "sites": [["Pd", "1a", 0, 0, 0], ["Pd", "1a", 0.1703, 0.5443, 0.6361], ["Pd", "1a", 0.4435, 0.3321, 0.9977], ["Pd", "1a", 0.684, 0.0355, 0.6287], ["O", "1a", 0.8459, 0.2898, 0.7746], ["O", "1a", 0.8827, 0.7715, 0.8281], ["F", "1a", 0.0348, 0.2498, 0.2081], ["F", "1a", 0.1801, 0.7157, 0.1953], ["F", "1a", 0.4566, 0.2985, 0.4303], ["F", "1a", 0.5204, 0.7744, 0.5094]], "relaxed_in": "r²SCAN", "starting_structure": "a calculated one from the Open Quantum Materials Database"}, "ground_state": {"method": "r²SCAN", "program": "our DFT code", "energy_above_hull_meV_per_atom": 134, "magnetic_order": "none"}, "notes_on_the_results": {"notes": ["The remaining notes are on the crystal's structure and ground state.", "Another structure of this formula, one from OQMD in space group I4_1/amd, lies 26 meV per atom below the crystal.", "In r²SCAN, a gap as narrow as this crystal's is often half the real one, or less."]}, "run_times": {"this_property": ["Our DFT code, r²SCAN single point with density of states (10 atoms, 252 k-points, 1,430-point k-mesh for the density of states): 68 s on 16 vCPUs (Intel Xeon)."]}}